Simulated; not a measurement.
{"formula": "SrMg3", "space_group": "R-3m", "property": "optical response and colour of a metal", "method": {"name": "r²SCAN", "program": "dft", "known_error": "In our tests on 21 metals, its reflectance near 633 nm missed the measured one by 4 percentage points in the median, but by 19 to 28 in copper, TiN and AuAl₂, and in an earlier test by 38 in VN."}, "notes": ["The spectrum is that of independent particles, without local fields or spin–orbit coupling. The free electrons' damping isn't calculated, but taken as 0.1 eV. The transitions between bands are smeared by 0.1 eV, and their lifetimes, which would smooth peaks and dips, are left out.", "A reflectance is a flat surface's at normal incidence, and the colour is that of its mirror reflection in daylight. They and ε are means over polarisations. The film is free-standing and has that mean ε, and the sunlight is AM1.5G. The sphere is far smaller than the wavelength, and a value for a range is a mean over photon energy.", "The lowest plasmon is taken as the first energy at which ε₁ rises through zero with an ε₂ under 2, or under 5 if that zero is sharp. The strongest peak of energy loss can lie far higher. Over 8 eV ε₁ often grazes zero, so the plasmon can be many eV wide, and another zero could have counted. Its energy hasn't been tested against measurement."], "values": {"unscreened_plasma_energy_of_free_electrons_eV": 4.38, "least_unscreened_plasma_energy_over_polarisations_eV": 4.27, "polarisation_of_plasmon_and_onset": "none, as they are those of the mean ε", "lowest_plasmon_eV": 9.79, "interband_onset_eV": null, "reflectance_percent": {"450 nm": 71, "550 nm": 69, "633 nm": 71, "650 nm": 72}, "permittivity_at_633_nm": {"ε1": -12, "ε2": 11}, "interband_ε2": {"0.5 eV": 78, "0.75 eV": 57, "1 eV": 37, "1.25 eV": 19, "1.5 eV": 11, "2 eV": 10, "3 eV": 4.8, "5 eV": 1.5}, "plasmonic_quality_−ε1/ε2_at_633_nm": 1.1, "colour_CIELAB": {"L*": 87, "a*": 2, "b*": -1, "C*": 3}, "sunlight_absorbed_by_an_opaque_piece_percent": 24, "daylight_through_a_10_nm_film_percent": 36, "width_of_hyperbolic_range_eV": 0.0, "absorption_of_a_small_sphere_in_water_um2_per_um3": {"400 to 700 nm": 23, "700 to 1350 nm": 3.9}, "mean_interband_ε2_from_800_to_2500_nm": 37}, "structure": {"cell": {"a": 6.352, "c": 30.552}, "sites": [["Sr", "3a", 0, 0, 0], ["Sr", "6c", 0, 0, 0.143], ["Mg", "3b", 0, 0, 0.5], ["Mg", "6c", 0, 0, 0.3336], ["Mg", "18h", 0.1659, 0.8341, 0.2513]], "relaxed_in": "r²SCAN", "starting_structure": "a calculated one from the Alexandria database"}, "ground_state": {"method": "r²SCAN", "program": "dft", "energy_above_hull_meV_per_atom": 11, "magnetic_order": "none"}, "notes_on_the_results": {"notes": ["The free electrons' plasma energy is 4.38 eV (4.3 across c and 4.6 along c). With the transitions between bands, the lowest plasmon lies at 9.79 eV, where the mean ε₁ rises through zero and ε₂, with the free electrons' part, is 0.15.", "The mean ε₂ of the transitions between bands is already over 1 at 0.3 eV, the lowest energy that is looked at, so no onset is given. A clear window, in which it stays under 1 just above the plasmon, is looked for only where the plasmon lies under 5 eV.", "At 633 nm, depending on the polarisation, it reflects 71% across c and 73% along c, a contrast of 2 points.", "Between 0.5 and 5 eV, a small sphere of it in water absorbs with its most prominent peak at 4.54 eV, where its cross-section for each volume is 261 μm² per μm³ and ε is −3.1 + 1.6i. The sphere's plasmon needs ε₁ near −3.5 and a small ε₂.", "The remaining notes are on the crystal's structure and ground state.", "The crystal's relaxation began in space group C2/m with 12 atoms in the primitive cell, and ended within 0.03 Å of the higher symmetry of space group R-3m."]}, "run_times": {"this_property": ["r²SCAN single point with independent-particle optics (12 atoms, 196 k-points, 111 empty bands, k·p interpolation between the k-points): 13 min on 16 vCPUs (AMD EPYC)."]}}